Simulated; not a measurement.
{"formula": "TmNiGa2", "space_group": "Cmcm", "property": "orbital make-up of the electronic states", "method": {"name": "r²SCAN, with Löwdin's projections of the states", "program": "our DFT code", "known_error": "In our tests on 61 crystals, our DFT code and VASP agreed within 0.05 eV on a centre and 1 point on a share nine times in ten, but another choice of orbitals often changes a share by 10 to 60% of itself, and typically moves a centre by 0.1 eV, or by 0.3 for an early metal's d and 0.7 for a metal's p."}, "notes": ["Our DFT code projects the states on free atoms' orbitals, made orthogonal by Löwdin's method, and our own script averages over energy, so counts and shares are approximate.", "A shell's centre is the mean energy of the middle 80% of its filled states, over all its element's atoms, and its marks are the means around their 10% and 90% points. Its count includes its share of the bonds, so a formally empty shell has one too.", "Energies are from the Fermi level, and states are counted down to −12 eV, or −17 for Tm 5d, Ga 4s and Ga 4p. A shell may have gaps between its marks, so its centre is a mean and needn't be a level. Weight in a distant band can pull a mark far out, and the centre too.", "Densities of states are of both spins, and are converged to about 5%, except beside narrow peaks and in dips. Those at the Fermi level are averaged over about 0.1 eV, so beside a steep edge they take in its tail.", "The rest of the states lies in shells that aren't named, such as most elements' outer s, or in no orbital, as between the atoms. Most metals' empty p shells aren't projected on, so their neighbours' counts and shares take in part of that weight.", "The d shell of Tm is wide enough to take in part of the neighbours' states, so its weight in the filled states and at the Fermi level can be too high.", "The remaining notes are on the crystal's structure and ground state.", "Tm is calculated as trivalent, with its 4f electrons held in the core, so their moment and levels are left out. Its PAW file is pslibrary's, regenerated with an added f projector that was set by agreement with VASP."], "caution": "The crystal's structure or ground state is in some doubt; see the notes after the results.", "structure": {"cell": {"a": 4.073, "b": 9.854, "c": 6.556}, "sites": [["Tm", "4c", 0, 0.0734, 0.25], ["Ni", "4c", 0, 0.7908, 0.25], ["Ga", "8f", 0, 0.3575, 0.0536]], "relaxed_in": "r²SCAN", "starting_structure": "a calculated one from the Materials Project"}, "values": {"filled_shells": {"Tm 5d": {"electrons_per_atom": 2.2, "centre_eV": -2.67, "lower_mark_eV": -7.1, "upper_mark_eV": -0.3}, "Ni 3d": {"electrons_per_atom": 8.8, "centre_eV": -2.01, "lower_mark_eV": -3.1, "upper_mark_eV": -1.0}, "Ga 4s": {"electrons_per_atom": 1.1, "centre_eV": -6.76, "lower_mark_eV": -9.4, "upper_mark_eV": -2.6}, "Ga 4p": {"electrons_per_atom": 2.3, "centre_eV": -3.08, "lower_mark_eV": -7.4, "upper_mark_eV": -0.6}}, "states_at_the_fermi_level_per_eV_per_atom": 0.35, "mean_states_per_eV_per_atom_in_ranges_from_the_fermi_level": {"−1.5 to 0 eV": 0.69, "−0.3 to 0 eV": 0.47, "0 to 0.3 eV": 0.27, "0 to 1.5 eV": 0.34}, "shares_at_the_fermi_level_percent": {"Tm 5d": 37, "Ga 4p": 32, "Ni 3d": 21, "Ga 4s": 3, "the rest": 6}, "states_at_the_fermi_level_per_eV_per_atom_of_its_element": {"Tm 5d": 0.52, "Ni 3d": 0.29, "Ga 4s": 0.021, "Ga 4p": 0.22}}, "ground_state": {"method": "r²SCAN", "program": "our DFT code", "energy_above_hull_meV_per_atom": 0, "magnetic_order_without_4f_moments": "none"}, "notes_on_the_results": {"notes": ["Within 1.5 eV of the Fermi level the density of states, per eV and atom and averaged over about 0.1 eV, is highest (1.15) at the lower end of that range. Within 1.5 eV of the Fermi level it is lowest (0.22) at +0.50 eV.", "The remaining notes are on the crystal's structure and ground state.", "Learned potentials relaxed some other structures of this formula and put them higher, and DFT didn't calculate them, so one may still be lower."]}, "run_times": {"this_property": ["Our DFT code, r²SCAN single point with density of states (8 atoms, 600 k-points, 3,240-point k-mesh for the density of states): 23 s on 16 vCPUs (AMD EPYC)."]}}